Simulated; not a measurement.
{"series": "Capture at the levels of N_O–Cu_i in α-quartz SiO₂", "what_changes": "the charge", "about": "These values are gathered from the members' own records, and the series may have further members that aren't given here. A pair of members is compared in the methods that have both. The methods disagree on it if two put it in opposite orders, each by more than any stated margin, and it's otherwise too close to tell if one is within that margin. Signs are counted likewise. A percentage is null where the mean size is within the margin. Agreement between methods doesn't show that they're right.", "quantities": [{"quantity": "the level above the valence band, in eV", "methods_and_checks": ["DFT, in supercells of 120 to 224 sites, with the screened hybrid HSE06, r²SCAN with 1/ε∞ of exact exchange (DD-r²SCAN), the middle-range hybrid HISS and plain r²SCAN. Each has its own band edges and its own curves, along the line between the two charges' minima. A small v is a vacancy. HSE06's levels passed their lab check, missing 55 measured ones, mostly in Si, Ge and GaN, by 0.13 eV on average (10% of the gap), while HISS's and r²SCAN's failed it. HSE06's differences within a host missed by 0.14 eV, nearly their own mean size, its only three in oxides were about 0.4 eV too shallow, and no gate oxide or silicon nitride was checked."], "members": [{"member": "(+2/+1)", "note": "Its own record has further notes. It's outside the gap in r²SCAN.", "HSE06": 0.71, "DD-r²SCAN": 2.47, "HISS": 1.38}, {"member": "(+1/0)", "note": "Its own record has further notes.", "HSE06": 2.95, "DD-r²SCAN": 5.0, "HISS": 3.56}, {"member": "(0/-1)", "note": "-1 is never the stable charge. Its own record has further notes.", "HSE06": 7.45, "DD-r²SCAN": 9.37, "HISS": 8.4, "r²SCAN": 6.42}], "agreement": {"margin": 0.03, "all methods": {"on_each_member's_sign": {"agree": 3, "disagree": 0}, "on_each_pair's_order": {"agree": 3, "disagree": 0}}, "DD-r²SCAN against HSE06": {"on_each_member's_sign": {"agree": 3, "disagree": 0}, "on_each_pair's_order": {"agree": 3, "disagree": 0}, "mean_difference": 1.91, "mean_absolute_difference_as_percent_of_the_mean_size": 51.6, "mean_absolute_difference_in_changes_between_members_as_percent_of_their_mean_size": 4.3}, "HISS against HSE06": {"on_each_member's_sign": {"agree": 3, "disagree": 0}, "on_each_pair's_order": {"agree": 3, "disagree": 0}, "mean_difference": 0.743, "mean_absolute_difference_as_percent_of_the_mean_size": 20.1, "mean_absolute_difference_in_changes_between_members_as_percent_of_their_mean_size": 5.0}}}, {"quantity": "the mean of the two charges' relaxation energies, in eV", "methods_and_checks": ["DFT, in supercells of 120 to 224 sites, with the screened hybrid HSE06, r²SCAN with 1/ε∞ of exact exchange (DD-r²SCAN), the middle-range hybrid HISS and plain r²SCAN. Each has its own band edges and its own curves, along the line between the two charges' minima. A small v is a vacancy. These missed their lab check: 20 in HSE06, mostly in GaN, were too large by 0.17 eV on average (53% of their mean), as an offset and not a factor, though changes within a host were good to 28%."], "members": [{"member": "(+2/+1)", "note": "Its own record has further notes.", "HSE06": 1.22, "DD-r²SCAN": 1.39, "HISS": 1.34}, {"member": "(+1/0)", "note": "Its own record has further notes.", "HSE06": 1.19, "DD-r²SCAN": 1.26, "HISS": 1.26}, {"member": "(0/-1)", "note": "-1 is never the stable charge. Its own record has further notes. HSE06's, DD-r²SCAN's, HISS's and r²SCAN's rest on an extended curve."}]}, {"quantity": "the classical barrier to capturing a hole, in eV, where the level is in the gap and the curves give one under 2.5", "methods_and_checks": ["DFT, in supercells of 120 to 224 sites, with the screened hybrid HSE06, r²SCAN with 1/ε∞ of exact exchange (DD-r²SCAN), the middle-range hybrid HISS and plain r²SCAN. Each has its own band edges and its own curves, along the line between the two charges' minima. A small v is a vacancy. These missed their lab check: half of 16 in HSE06 were 0.12 to 2.3 eV where the measured activation energy is under 0.09, so a high one doesn't show that the real capture is slow."], "members": [{"member": "(+2/+1)", "note": "Its own record has further notes.", "HSE06": 0.05, "HISS": 0.0}, {"member": "(+1/0)", "note": "Its own record has further notes. HSE06's and HISS's rest on an extended curve."}, {"member": "(0/-1)", "note": "-1 is never the stable charge. Its own record has further notes. HSE06's is over 2.5."}]}]}